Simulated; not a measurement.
{"formula": "Y2MnAl3", "space_group": "R-3m", "property": "magnetic moments under pressure", "method": {"name": "r²SCAN, from cells of slightly less and more volume with the shape and atoms relaxed, at 0 K", "program": "dft", "known_error": "In our tests of r²SCAN on three strongly magnetic metals, the net moment's fall with pressure was within 12% of the measured one in two of them, but three times too small in YFe₂, and in 29 crystals whose d ln m/d ln V was 1 or more, another meta-GGA found no magnetic order in half, and typically differed by a factor of two in the rest."}, "notes": ["The remaining notes are on the crystal's structure and ground state.", "r²SCAN can give a metal moments that are too large, or that the real one lacks, and can choose the wrong order."], "structure": {"cell": {"a": 5.599, "c": 13.337}, "sites": [["Y", "6c", 0, 0, 0.3745], ["Mn", "3a", 0, 0, 0], ["Al", "9d", 0.5, 0, 0.5]], "relaxed_in": "r²SCAN", "starting_structure": "a calculated one, made by putting other elements into a structure from the Materials Project or the Crystallography Open Database and relaxing it with the learned potential PET-OMat"}, "values": {"log_moment_slope_with_log_volume": 0.65, "hydrostatic_bulk_modulus_GPa": 78.5}, "ground_state": {"method": "r²SCAN", "program": "dft", "energy_above_hull_meV_per_atom": 0, "magnetic_order": "ferromagnetic"}, "notes_on_the_results": {"notes": ["With 2% less and more volume (steps of 0.02 in ln V), and the shape and atoms relaxed, in the same magnetic order, the pressure changes by +1.63 and −1.51 GPa, which is a bulk modulus of 78.5 GPa. Each 1% of volume changes a by 0.34% and c by 0.33%.", "The integral of the spin density's size, which is 0.81 μB per atom, changes by −1.32% when squeezed and by +1.27% when stretched, so d ln m/d ln V is 0.65. The net moment changes by −0.044 and +0.040 μB per formula unit."]}, "run_times": {"this_property": ["r²SCAN relaxation in a fixed cell, 5 runs (6 atoms, 9×9×9 k-mesh, spin-polarised): from 8 s (1 step) to 19 s (3 steps) on 16 vCPUs (Intel Xeon), summing to 80 s."]}}